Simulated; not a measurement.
{"formula": "Ba2Si2O5(OH)2·H2O", "space_group": "Fdd2", "property": "spin–orbit splittings at the band edges", "method": {"name": "r²SCAN with spin–orbit coupling", "program": "dft", "known_error": "In our tests on 11 semiconductors with no atom heavier than tellurium, r²SCAN's split-off energies were typically 5% under the measured ones (in Carrier and Wei, arXiv:cond-mat/0403409), while its gaps are usually too narrow, and its spin splittings have had only one test against measurement (Sakano et al., arXiv:1205.3005)."}, "notes": ["The bands, and so the gap, were made self-consistent with spin–orbit coupling, with no atom moved.", "The remaining notes are on the crystal's structure and ground state.", "The gap in r²SCAN is typically 20 to 30% too narrow, by our tests."], "values": {"r²SCAN_gap_without_the_coupling_eV": 5.48, "r²SCAN_gap_with_the_coupling_eV": 5.48, "valence_top_at": "Γ", "conduction_bottom_at": "Γ", "valence_spin_splitting_meV": 0, "valence_spin_splitting_coefficient_α_eV_Å": "under 0.05", "conduction_spin_splitting_meV": 0, "conduction_spin_splitting_coefficient_α_eV_Å": "under 0.05"}, "structure": {"cell": {"a": 12.354, "b": 21.265, "c": 6.334}, "sites": [["Ba", "16b", 0.0745, 0.1764, 0], ["H", "16b", 0.0306, 0.3293, 0.9676], ["H", "16b", 0.0396, 0.0283, 0.087], ["Si", "16b", 0.0734, 0.0652, 0.4935], ["O", "8a", 0, 0, 0.5115], ["O", "8a", 0, 0, 0.9893], ["O", "16b", 0.0145, 0.1208, 0.622], ["O", "16b", 0.0601, 0.2968, 0.8634], ["O", "16b", 0.1026, 0.08, 0.2522]], "relaxed_in": "r²SCAN", "starting_structure": "a guess, made by putting other elements into another crystal's structure, and relaxing or resizing it with learned potentials"}, "ground_state": {"method": "r²SCAN", "program": "dft", "energy_above_hull_meV_per_atom": 2, "magnetic_order": "none"}, "notes_on_the_results": {"notes": ["Without the coupling, neither edge is a threefold level that lies clear of the other bands, so no split-off energy is given.", "Spins at the valence edge: the band's two branches lie within 1 meV of each other. Near Γ they have no splitting that is linear in k, or one with a coefficient under 0.05 eV Å. The fit gives about 0.015, which is too small to be resolved here.", "Spins at the conduction edge: the band's two branches lie within 1 meV of each other. Near Γ they have no splitting that is linear in k, or one with a coefficient under 0.05 eV Å."]}, "run_times": {"this_property": ["r²SCAN+SOC single point with band energies (32 atoms, 24 k-points, with a search for the band edges over many further k-points): 1.9 min on 16 vCPUs (Intel Xeon)."]}}